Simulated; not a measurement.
{"formula": "Ba3MnPu2O9", "space_group": "P321", "property": "Bader charges", "method": {"name": "r²SCAN+U (U = 1.7 eV on Mn and 1 eV on Pu), with Bader's analysis of the density", "program": "our DFT code", "known_error": "In our tests on over 100 crystals, our DFT code's and VASP's mean charges of an element differed by 0.01 e in the median, and by about 0.3 e at most, in perchlorates, where our DFT code's match a calculation with all the electrons."}, "notes": ["A Bader charge is not an oxidation state: in a salt it's usually smaller, and in an alloy it also counts how the atoms share the space.", "Our own script averages the atoms' charges, and gives any maximum of the density on a bond between two like atoms of a non-metal or metalloid to those atoms.", "The values leave out spin–orbit coupling.", "The remaining notes are on the crystal's structure and ground state.", "An order of f orbitals can distort a crystal far more here than it really does.", "In our tests on oxides, the gap in r²SCAN with a U missed measured ones by 0.5 eV on average, and was about as often too wide as too narrow.", "r²SCAN+U can choose the wrong magnetic order, or give one to a crystal that really has none."], "caution": "The crystal's structure or ground state is in some doubt; see the notes after the results.", "structure": {"cell": {"a": 6.019, "c": 7.424}, "sites": [["Ba", "1a", 0, 0, 0], ["Ba", "2d", "1/3", "2/3", 0.347], ["Mn", "1b", 0, 0, 0.5], ["Pu", "2d", "1/3", "2/3", 0.8248], ["O", "3e", 0.52, 0, 0], ["O", "6g", 0.1596, 0.3332, 0.6644]], "relaxed_in": "r²SCAN+U (U = 1.7 eV on Mn and 1 eV on Pu)", "starting_structure": "a calculated one from the Alexandria database"}, "values": {"mean_charges_e": {"Ba": 1.59, "Mn": 1.67, "Pu": 2.49, "O": -1.27}, "mean_basin_volumes_Å3": {"Ba": 23.4, "Mn": 8.9, "Pu": 14.3, "O": 13.9}}, "ground_state": {"method": "r²SCAN+U", "program": "our DFT code", "energy_above_hull_meV_per_atom": 56, "magnetic_order": "antiferromagnetic"}, "notes_on_the_results": {"notes": ["The remaining notes are on the crystal's structure and ground state.", "The crystal's relaxation began in space group P-3m1 with 15 atoms in the primitive cell, and didn't keep that symmetry.", "The ground state's moments on plutonium are the spins alone, without the orbital moments that spin–orbit coupling brings. The real moments on plutonium, and their order, may be quite different, or they may vanish."]}, "run_times": {"this_property": ["Our DFT code, r²SCAN+U single point with Bader charges (30 atoms, 72 k-points, spin-polarised): 43 s on 16 vCPUs (AMD EPYC)."]}}